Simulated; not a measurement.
{"formula": "Y3WO7", "space_group": "Cmcm", "property": "Bader charges", "method": {"name": "r²SCAN+U (U = 3 eV on W), with Bader's analysis of the density", "program": "our DFT code", "known_error": "In our tests on over 100 crystals, our DFT code's and VASP's mean charges of an element differed by 0.01 e in the median, and by about 0.3 e at most, in perchlorates, where our DFT code's match a calculation with all the electrons."}, "notes": ["Sites are numbered by element in the order of the structure's list, and are given only where an element's atoms differ by 0.05 e or more.", "A Bader charge is not an oxidation state: in a salt it's usually smaller, and in an alloy it also counts how the atoms share the space.", "Our own script averages the atoms' charges, and gives any maximum of the density on a bond between two like atoms of a non-metal or metalloid to those atoms.", "The values leave out spin–orbit coupling.", "The remaining notes are on the crystal's structure and ground state.", "The gap in r²SCAN+U may be too narrow, but a U on Mo or W can also open a gap in a crystal that is really a metal.", "The magnetic orders were compared without spin–orbit coupling, which is strong on W, and can change which is lowest.", "r²SCAN+U can choose the wrong magnetic order, or give one to a crystal that really has none.", "A U can give moments to a compound with one d electron that really has none, as it does the metal SrVO₃, and VO₂, whose ions really pair."], "caution": "The crystal's structure or ground state is in some doubt; see the notes after the results.", "values": {"mean_charges_e": {"Y": 2.26, "W": 2.9, "O": -1.38}, "charges_of_unlike_sites_e": {"O1": -1.44, "O2": -1.33, "O3": -1.47, "O4": -1.36}, "mean_basin_volumes_Å3": {"Y": 12.3, "W": 10.1, "O": 13.8}}, "structure": {"cell": {"a": 7.408, "b": 10.46, "c": 7.417}, "sites": [["Y", "4a", 0, 0, 0], ["Y", "8g", 0.2332, 0.2659, 0.25], ["W", "4b", 0, 0.5, 0], ["O", "4c", 0, 0.136, 0.25], ["O", "4c", 0, 0.4264, 0.25], ["O", "4c", 0, 0.8688, 0.25], ["O", "16h", 0.198, 0.3773, 0.5286]], "relaxed_in": "r²SCAN+U (U = 3 eV on W)", "starting_structure": "a calculated one from the Alexandria database"}, "ground_state": {"method": "r²SCAN+U", "program": "our DFT code", "energy_above_hull_meV_per_atom": 15, "magnetic_order": "ferromagnetic", "kind_of_order_is_decided_in_this_method": false}, "notes_on_the_results": {"notes": ["The remaining notes are on the crystal's structure and ground state.", "The crystal's relaxation began in space group C222_1 with 22 atoms in the primitive cell, and ended within 0.03 Å of the higher symmetry of space group Cmcm.", "The lowest calculated mixture of competing phases rests on the fitted energy of W, with which that metal's compounds are usually off by 0.1 eV for each of its atoms, and seldom by over 0.3. Alloys and other metal-rich compounds of W are left out in r²SCAN+U, and one of them might lower the mixture.", "The magnetic order is undecided, since the lowest states are too close to rank with confidence.", "The gap depends on the order: in r²SCAN+U and on the same k-points, another state, with opposed spins and no net moment, has a gap that is 0.16 eV wider."]}, "run_times": {"this_property": ["Our DFT code, r²SCAN+U single point with Bader charges (22 atoms, 180 k-points, spin-polarised): 34 s on 16 vCPUs (AMD EPYC)."]}}